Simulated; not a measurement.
{"formula": "C10H16CdN2O4S4", "space_group": "P-1", "property": "electronic permittivity and Born charges", "method": {"name": "HSE06 perturbation theory, with the ions held, on the structure from r²SCAN+rVV10", "program": "dft", "known_error": "In our tests of HSE06 on 19 crystals without moments, the electronic permittivity was typically 2% from the measured one, and at worst 35% too low, but no tested crystal was molecular or hydrogen-bonded."}, "notes": ["The indices and the reflectance, at normal incidence, hold well below the gap and above the vibrations, and the polarisability is by Clausius and Mossotti's relation. A single permittivity is a mean over directions, and the single index and the reflectance follow from the mean electronic permittivity. The principal indices are listed lowest first, and the birefringence is their spread.", "Tensors have x along a and y in the plane of a and b, and a Born tensor is that of the atom at its site's listed position, with a row for each direction of the field. An element's sites are numbered in the structure's order.", "The structure's stability wasn't tested in HSE06.", "The remaining notes are on the crystal's structure and ground state.", "The gap in r²SCAN+rVV10 is typically 20 to 30% too narrow, by our tests."], "values": {"electronic_permittivity": 2.72, "refractive_index": 1.65, "principal_refractive_indices": [1.59, 1.602, 1.748], "birefringence": 0.157, "reflectance_below_the_gap": 0.06, "electronic_polarisability_Å3_per_formula_unit": 34.1, "electronic_permittivity_tensor": [[3.03, 0.04, 0.1], [0.04, 2.56, 0.02], [0.1, 0.02, 2.56]], "born_charges_e": [{"site": "N", "mean": -1.37, "tensor": [[-2.66, -0.38, -0.69], [-0.34, -0.67, -0.2], [-0.52, -0.14, -0.78]]}, {"site": "H1", "mean": 0.06, "tensor": [[0.09, 0.01, -0.11], [0.01, 0.09, 0.01], [-0.05, -0.01, -0.01]]}, {"site": "H2", "mean": 0.16, "tensor": [[0.13, -0.07, 0.02], [-0.03, 0.1, -0.02], [-0.02, 0.02, 0.24]]}, {"site": "H3", "mean": 0.06, "tensor": [[0.12, -0.06, -0.02], [0.01, -0.06, 0.06], [-0.02, 0.07, 0.13]]}, {"site": "H4", "mean": 0.01, "tensor": [[0.1, 0.01, -0.01], [-0.03, 0.01, -0.03], [-0.06, -0.02, -0.07]]}, {"site": "H5", "mean": 0.08, "tensor": [[0.04, 0.02, 0.04], [0, 0.05, -0.05], [0.01, -0.06, 0.15]]}, {"site": "H6", "mean": 0.03, "tensor": [[-0.07, 0.08, 0.01], [0.05, 0.07, 0.01], [0.05, 0.01, 0.09]]}, {"site": "H7", "mean": 0.04, "tensor": [[0.04, 0.04, 0], [0.05, 0.11, -0.02], [-0.01, -0.06, -0.02]]}, {"site": "H8", "mean": 0.07, "tensor": [[0.04, 0.01, 0.01], [-0.02, 0.1, 0.04], [0.03, 0.02, 0.06]]}, {"site": "Cd", "mean": 2.7, "tensor": [[3.44, -0.41, -0.03], [0.06, 2.37, -0.03], [0.03, -0.28, 2.28]]}, {"site": "C1", "mean": -0.24, "tensor": [[-0.3, 0, 0.12], [0.04, -0.22, 0.1], [0.04, 0.03, -0.2]]}, {"site": "C2", "mean": 0.02, "tensor": [[0.09, 0.02, 0], [-0.13, -0.1, -0.04], [0.04, 0.08, 0.06]]}, {"site": "C3", "mean": 0.05, "tensor": [[-0.06, -0.08, 0.02], [0.08, 0.14, 0.06], [0.07, 0.06, 0.07]]}, {"site": "C4", "mean": -0.2, "tensor": [[-0.21, -0.02, 0.05], [0, -0.21, 0.06], [0.03, 0, -0.19]]}, {"site": "C5", "mean": 0.93, "tensor": [[2.58, 0.55, 0.89], [0.45, 0.02, 0.13], [0.65, 0.11, 0.18]]}, {"site": "O1", "mean": -1.48, "tensor": [[-1.35, 0.31, -0.54], [0.41, -1.48, 0.75], [-0.5, 0.5, -1.61]]}, {"site": "O2", "mean": -1.22, "tensor": [[-0.92, 0.09, 0.14], [0.09, -1.2, -0.55], [0.02, -0.44, -1.54]]}, {"site": "S1", "mean": -0.82, "tensor": [[-1.6, -0.15, -0.17], [-0.14, -0.34, -0.09], [-0.16, -0.09, -0.51]]}, {"site": "S2", "mean": 2.47, "tensor": [[2.21, -0.18, 0.25], [-0.53, 2.4, -0.18], [0.38, 0.07, 2.81]]}]}, "structure": {"cell": {"a": 5.957, "b": 8.532, "c": 9.362, "alpha": 121.98, "beta": 99.22, "gamma": 93.58}, "sites": [["N", "2i", 0.3613, 0.1417, 0.1524], ["H", "2i", 0.018, 0.4406, 0.8013], ["H", "2i", 0.0156, 0.74, 0.4233], ["H", "2i", 0.3079, 0.4932, 0.3434], ["H", "2i", 0.3468, 0.4775, 0.0785], ["H", "2i", 0.4296, 0.1066, 0.7016], ["H", "2i", 0.3781, 0.4193, 0.778], ["H", "2i", 0.4388, 0.7326, 0.4727], ["H", "2i", 0.4215, 0.761, 0.0759], ["Cd", "1a", 0, 0, 0], ["C", "2i", 0.0993, 0.6773, 0.3148], ["C", "2i", 0.3315, 0.6228, 0.3466], ["C", "2i", 0.4435, 0.6007, 0.202], ["C", "2i", 0.4311, 0.7788, 0.2009], ["C", "2i", 0.4382, 0.807, 0.8038], ["O", "2i", -0.0102, 0.8138, 0.1203], ["O", "2i", 0.2145, 0.0366, 0.423], ["S", "2i", 0.1609, 0.729, 0.7355], ["S", "2i", 0.1673, 0.8497, 0.2677]], "relaxed_in": "r²SCAN+rVV10", "starting_structure": "a measured one from the Crystallography Open Database"}, "ground_state": {"method": "r²SCAN+rVV10", "program": "dft", "energy_above_hull_meV_per_atom": 218, "magnetic_order": "none"}, "notes_on_the_results": {"notes": ["The remaining notes are on the crystal's structure and ground state.", "Its volume ends 8% smaller than in the measured structure from which it began. The calculation leaves out thermal and zero-point expansion."]}, "run_times": {"this_property": ["HSE06 single point (37 atoms, 8 k-points): 19 s on 16 vCPUs (Intel Xeon).", "HSE06 DFPT permittivity and Born charges with their ground state (37 atoms, 8 k-points, further k-points of its own for the field's response): 2.0 min on 16 vCPUs (Intel Xeon).", "Together these used 37 vCPU-minutes."]}}